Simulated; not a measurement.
{"formula": "FeAl", "space_group": "P4/mmm", "property": "a first look at the mean thermal expansion and, from orthorhombic up, each axis's", "method": {"name": "quasi-harmonic phonons in a learned potential, starting from the crystal as relaxed in r²SCAN", "program": "the learned potential PET-OMat", "settings": {"potential": "PET-OMat"}, "run_in": "PET-OMat", "by_quantity": ["bulk modulus: PET-OMat, Reuss's bound at 300 K, on a structure that the potential relaxed and DFT didn't", "Grüneisen parameter: PET-OMat, quasi-harmonic to first order, on a structure that the potential relaxed and DFT didn't, at 300 K", "heat capacity: PET-OMat, quasi-harmonic to first order, at constant pressure, on a structure that the potential relaxed and DFT didn't, at 300 K", "linear thermal expansion: PET-OMat, quasi-harmonic to first order, on a structure that the potential relaxed and DFT didn't, at 300 K; a mean over directions", "mean linear thermal expansion: PET-OMat, quasi-harmonic to first order, on a structure that the potential relaxed and DFT didn't; a mean over directions"], "in_general": "The potential, not DFT, relaxes the crystal, whose phonons are calculated with it pulled and pushed. Grüneisen's relation gives the expansion, at the volume of 0 K. A potential's phonons can change erratically with strain. Which axis expands most is often wrong. The potential gives the forces and stresses. Our own scripts relax the crystal and take its compliance and force constants by finite differences, phonopy interpolates those, and the scripts sum over the modes.", "caveats": ["This first-order formula was chosen here over the full quasi-harmonic one because it matched measured expansions better, and this crystal may have been among those compared."]}, "values": {"mean_linear_thermal_expansion_at_300_K_by_a_learned_potential_in_10⁻⁶/K": 12.5, "mean_linear_thermal_expansion_from_300_to_1000_K_by_a_learned_potential_in_10⁻⁶/K": 13.6, "mean_Grüneisen_parameter_at_300_K_by_a_learned_potential": 1.99, "thermal_pressure_coefficient_at_300_K_by_a_learned_potential_in_MPa/K": 6.11, "Reuss_bulk_modulus_at_300_K_by_a_learned_potential_in_GPa": "159.5 (and 166.9 at 0 K without vibrations)", "heat_capacity_at_constant_pressure_at_300_K_by_a_learned_potential_in_J/(K·mol_of_atoms)": 22.6, "thermal_expansion_along_a_at_300_K_by_a_learned_potential_in_10⁻⁶/K": 12.5, "thermal_expansion_along_b_at_300_K_by_a_learned_potential_in_10⁻⁶/K": 12.5, "thermal_expansion_along_c_at_300_K_by_a_learned_potential_in_10⁻⁶/K": 12.5}, "structure": {"cell": {"a": 3.052, "c": 2.711}, "sites": [["Fe", "1a", 0, 0, 0], ["Al", "1d", 0.5, 0.5, 0.5]], "relaxed_in": "r²SCAN", "starting_structure": "a measured one from the Crystallography Open Database"}, "notes_on_the_results": {"notes": ["Thermal expansion, quasi-harmonic to first order, in the learned potential PET-OMat, which learned PBE. The potential itself relaxed the crystal, to 11.88 Å³ per atom and space group Pm-3m, and every value here is for that structure, which DFT didn't relax. The phonons are on a dense mesh, with the crystal pulled and pushed a little. It leaves out electrons, spins, defects, melting and other changes of phase, and any anharmonicity beyond the modes' shift with strain. PET-OMat takes no spins as input, and learned mostly from parallel ones.", "Structure as PET-OMat, and not DFT, relaxed it: {\"group\": \"Pm-3m\", \"cell\": {\"a\": 2.875}, \"sites\": [[\"Fe\", \"1a\", 0, 0, 0], [\"Al\", \"1b\", 0.5, 0.5, 0.5]]} Neighbours: Fe has 8 Al at 2.49 Å and 6 Fe at 2.87 Å. Al has 8 Fe at 2.49 Å and 6 Al at 2.87 Å.", "At 300 K the mean linear coefficient is 12.5 × 10⁻⁶/K. The mean coefficient is 6.3 at 100 K, 10.9 at 200 K, 13.1 at 400 K, 13.5 at 500 K, 13.8 at 700 K, 13.9 at 1000 K and 14.0 at 1300 K, and averages 13.6 from 300 to 1000 K. The modes and the stiffness are kept as at 0 K, so a real crystal's coefficient usually rises further when hot.", "At 300 K the coefficient is the mean Grüneisen parameter, 1.99, times the heat capacity, 3.07 J/(K cm³), over three times the bulk modulus, 163.1 GPa by Reuss's bound, all at the volume that zero-point motion gives at 0 K. The first two multiply to the thermal pressure coefficient, by which the pressure rises at fixed volume: 6.11 MPa/K.", "The lowest third of the modes, at 125 cm⁻¹ on average and with 73% of their kinetic energy on Fe, have a Grüneisen parameter of 2.02, and add 4.6 × 10⁻⁶/K to the mean coefficient. For the middle third (247 cm⁻¹, 52% on Fe) those are 1.95 and 4.1, and for the highest (343 cm⁻¹, 76% on Al) 2.00 and 3.8.", "Zero-point motion changes the static crystal's volume by +0.72%, and warming to 300 K by a further +0.70%. That takes the bulk modulus from the static crystal's 166.9 GPa to 159.5. The heat capacity at 300 K is 22.1 J/(K·mol of atoms) at constant volume, and 22.6 at constant pressure."]}, "run_times": {"this_calculation": ["The learned potential PET-OMat, relaxation (4 atoms): 10 s on 4 vCPUs (AMD EPYC).", "The learned potential PET-OMat, relaxation, and quasi-harmonic phonons in supercells (2-atom unit cell): 26 s on 4 vCPUs (AMD EPYC).", "Together these used 2.4 vCPU-minutes."]}}